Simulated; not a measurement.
{"formula": "BaPtP2", "space_group": "P2/m", "property": "Bader charges", "method": {"name": "r²SCAN, with Bader's analysis of the density", "program": "our DFT code", "known_error": "In our tests on over 100 crystals, our DFT code's and VASP's mean charges of an element differed by 0.01 e in the median, and by about 0.3 e at most, in perchlorates, where our DFT code's match a calculation with all the electrons."}, "notes": ["A Bader charge is not an oxidation state: in a salt it's usually smaller, and in an alloy it also counts how the atoms share the space.", "Our own script averages the atoms' charges, and gives any maximum of the density on a bond between two like atoms of a non-metal or metalloid to those atoms.", "Electrons between the atoms, as in an electride, count as an atom's unless the density has a maximum there.", "The values leave out spin–orbit coupling."], "values": {"mean_charges_e": {"Ba": 1.36, "Pt": -0.52, "P": -0.42}, "mean_basin_volumes_Å3": {"Ba": 26.4, "Pt": 24.0, "P": 21.7}}, "structure": {"cell": {"a": 4.583, "b": 3.919, "c": 5.282, "beta": 98.8}, "sites": [["Ba", "1a", 0, 0, 0], ["Pt", "1g", 0.5, 0, 0.5], ["P", "2n", 0.2359, 0.5, 0.5998]], "relaxed_in": "r²SCAN", "starting_structure": "a calculated one from the Alexandria database"}, "ground_state": {"method": "r²SCAN", "program": "our DFT code", "energy_above_hull_meV_per_atom": 47, "magnetic_order": "none"}, "run_times": {"this_property": ["Our DFT code, r²SCAN single point with Bader charges (4 atoms, 2,340 k-points): 15 s on 16 vCPUs (AMD EPYC)."]}}